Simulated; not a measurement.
{"material": "KNbO₃/Sr₀.₅Pb₀.₅HfO₃ on KTaO₃(001)", "family": "junctions of perovskite oxides", "design": {"substrate": "KTaO3", "face": "001", "first": "KNbO3", "second": "Sr0.5Pb0.5HfO3"}, "junction": "KNbO₃/Sr₀.₅Pb₀.₅HfO₃ on KTaO₃(001)", "structure": "perovskite", "substrate": "KTaO₃", "face": "(001)", "method": {"program": "dft", "version": "0.2.0 for most permittivities and relaxations of superlattices", "settings": "PAW at 520 eV. Each layer is relaxed in r²SCAN as a strained bulk crystal. Its band edges are those of a dielectric-dependent hybrid, which is PBE0 with its share of exact exchange set once to the inverse of the layer's electronic permittivity in r²SCAN. r²SCAN adds the shifts from a finer k-mesh and from spin–orbit coupling. The potentials at the atoms of an r²SCAN superlattice line up the two layers, whose middles are held while the interfaces relax, and the barriers are the mean of its two interfaces'."}, "check_against_measurements": {"summary": "The barrier for holes was compared with five measured junctions (Schafranek et al., 2011; Treske et al., 2015; Baniecki et al., 2017; Kim et al., 2019; Hoffmann et al., 2026), which are too few for a verdict. Two of the five are photoemission values that their authors think 0.3 and 0.4 eV too small, and two more junctions were left out since laboratories disagree. Its mean error was 0.58 eV in a value, more than the measured values' mean size of 0.34 eV, and 0.43 eV in a change between two junctions, which beats predicting no change (0.73 eV) only through one of the five. Two barriers calculated as 1.1 eV were measured as 0.16 and 0.30 eV, and one calculated as −0.54 eV as 0.15 eV. HSE06, which hadn't been chosen beforehand, did better on the same five, with 0.37 eV in a value and 0.16 eV in a change. The barrier for electrons did worse than predicting no change, with a mean error of 1.2 eV on six junctions, whose values were derived from valence offsets and gaps, or from tunnelling fits that their authors call underestimates (Kim et al., 2017 and 2019; Cho et al., 2021). Alloys and the gaps are unchecked.", "properties": {"barrier for holes": {"bar": "missed, with too few cases, an error in a change of 0.43 eV, against a bar of 0.35 and 0.73 for predicting no change, and an error in a value of 0.58 eV, against a bar of 0.17", "least_change_taken_as_resolved": "0.75 eV"}}, "failed": {"barrier for electrons": "an error in a change of 0.83 eV, against a bar of 0.13 and 0.27 for predicting no change"}}, "warnings": "An alloy is one small ordered cell, the interfaces are undoped, and the atoms don't vibrate. Whether a layer could be grown, or would relax its strain, separate or take another structure, is untested. Each bulk layer keeps a centre of inversion, so a ferroelectric is calculated unpolarised. The superlattice's free planes can polarise. In five junctions with a titanate, barring their moves in the plane changed the r²SCAN line-up by up to 0.05 eV. Relaxed in the DFT code's r²SCAN, eleven alloys' lattice constants lay from 0.1% below to 0.8% above the interpolated ones, so an alloy's strains can be out by that much. Two B cations in equal amounts are in rock-salt order, whose gap may be far from a random alloy's. The layers share an AO plane at one interface and a BO₂ plane at the other, and the barriers are the mean of the two. Those planes leave no charge even where the cations' valences differ, so any electron gas is left out.", "definitions": "The barrier for electrons is the second layer's conduction edge less the first's, and that for holes is the first's valence edge less the second's. Of the four methods, the last is the result, and the only one that the check against measurements speaks of. The substrate only sets the lattice in the plane. Strain is positive under tension, against a lattice that in an alloy is interpolated linearly between calculated ones.", "barriers_from_the_first_layer_into_the_second_eV": {"r²SCAN": {"electrons": 2.438, "holes": -0.706}, "HSE06": {"electrons": 2.413, "holes": -0.971}, "dielectric-dependent hybrid": {"electrons": 2.46, "holes": -0.775}, "that hybrid with spin–orbit coupling": {"electrons": 1.751, "holes": -0.776}}, "calculated_alignment": "staggered (type II)", "layers": [{"material": "KNbO₃", "is_an_ordered_model_of_an_alloy": false, "strains_along_the_cell_vectors_in_the_plane_percent": [-0.16, -0.16], "principal_strains_in_the_plane_percent": [-0.16, -0.16], "strain_along_the_growth_percent": 0.06, "mean_bonds_A": {"Nb–O": 1.996}, "mean_B_O_B_angles_degrees": {"in the plane": 180.0, "across the plane": 180.0}, "electronic_permittivity_r2scan": 5.73, "share_of_exact_exchange": 0.175, "orbitals_of_the_edges_r2scan": {"valence": {"O 2p": 1.0}, "conduction": {"Nb 4d": 1.0}}, "gap_eV": {"r²SCAN": 1.952, "HSE06": 2.834, "dielectric-dependent hybrid": 2.947, "that hybrid with spin–orbit coupling": 2.902}, "structure_before_relaxing_A": {"symbols": ["O", "O", "O", "O", "O", "O", "O", "O", "O", "O", "O", "O", "Nb", "Nb", "Nb", "Nb", "K", "K", "K", "K"], "cell": [[5.643, 0.0, 0.0], [0.0, 5.643, 0.0], [0.0, 0.0, 7.999645]], "positions": [[1.269675, 1.551825, -0.20002], [4.091175, 1.269675, 0.20002], [1.551825, 4.373325, -0.20002], [4.373325, 4.091175, 0.20002], [0.28211, 0.0, 1.999911], [2.53939, 2.8215, 1.999911], [1.269675, 1.551825, 4.199842], [4.091175, 1.269675, 3.799803], [1.551825, 4.373325, 4.199842], [4.373325, 4.091175, 3.799803], [-0.28211, 0.0, 5.999734], [3.10361, 2.8215, 5.999734], [0.0, 0.0, 0.0], [2.8215, 2.8215, 0.0], [0.0, 0.0, 3.999823], [2.8215, 2.8215, 3.999823], [2.8215, 0.0, 1.999911], [0.0, 2.8215, 1.999911], [2.8215, 0.0, 5.999734], [0.0, 2.8215, 5.999734]]}, "structure_after_relaxing_A": {"symbols": ["O", "O", "O", "O", "O", "O", "O", "O", "O", "O", "O", "O", "Nb", "Nb", "Nb", "Nb", "K", "K", "K", "K"], "cell": [[5.643, 0.0, 0.0], [0.0, 5.643, 0.0], [0.0, 0.0, 7.997081]], "positions": [[1.410723, 1.410778, 7.997016], [4.232223, 1.410722, 6.5e-05], [1.410777, 4.232278, 7.997016], [4.232277, 4.232222, 6.5e-05], [0.000109, 3e-06, 1.99927], [2.821391, 2.821503, 1.99927], [1.410723, 1.410778, 3.998606], [4.232223, 1.410722, 3.998476], [1.410777, 4.232278, 3.998606], [4.232277, 4.232222, 3.998476], [5.642891, -3e-06, 5.997811], [2.821609, 2.821497, 5.997811], [0.0, 0.0, 0.0], [2.8215, 2.8215, 0.0], [0.0, 0.0, 3.998541], [2.8215, 2.8215, 3.998541], [2.821574, 6e-06, 1.99927], [-7.4e-05, 2.821506, 1.99927], [2.821426, -6e-06, 5.997811], [7.4e-05, 2.821494, 5.997811]]}}, {"material": "Sr₀.₅Pb₀.₅HfO₃", "is_an_ordered_model_of_an_alloy": true, "strains_along_the_cell_vectors_in_the_plane_percent": [-2.66, -2.66], "principal_strains_in_the_plane_percent": [-2.66, -2.66], "strain_along_the_growth_percent": 2.63, "mean_bonds_A": {"Hf–O": 2.069}, "mean_B_O_B_angles_degrees": {"in the plane": 153.6, "across the plane": 172.0}, "electronic_permittivity_r2scan": 4.93, "share_of_exact_exchange": 0.203, "orbitals_of_the_edges_r2scan": {"valence": {"O 2p": 0.756, "Pb 6s": 0.237}, "conduction": {"O 2s": 0.117, "O 2p": 0.098, "Hf 5s": 0.006, "Hf 6s": 0.011, "Hf 5d": 0.05, "Sr 5s": 0.056, "Pb 6p": 0.656}}, "gap_eV": {"r²SCAN": 3.683, "HSE06": 4.276, "dielectric-dependent hybrid": 4.632, "that hybrid with spin–orbit coupling": 3.877}, "structure_before_relaxing_A": {"symbols": ["O", "O", "O", "O", "O", "O", "O", "O", "O", "O", "O", "O", "Hf", "Hf", "Hf", "Hf", "Sr", "Pb", "Sr", "Pb"], "cell": [[5.643, 0.0, 0.0], [0.0, 5.643, 0.0], [0.0, 0.0, 8.331513]], "positions": [[1.269675, 1.551825, -0.208293], [4.091175, 1.269675, 0.208293], [1.551825, 4.373325, -0.208293], [4.373325, 4.091175, 0.208293], [0.282143, 0.0, 2.082878], [2.539357, 2.8215, 2.082878], [1.551825, 1.269675, 4.374049], [4.373325, 1.551825, 3.957464], [1.269675, 4.091175, 4.374049], [4.091175, 4.373325, 3.957464], [-0.282143, 0.0, 6.248635], [3.103643, 2.8215, 6.248635], [0.0, 0.0, 0.0], [2.8215, 2.8215, 0.0], [0.0, 0.0, 4.165756], [2.8215, 2.8215, 4.165756], [2.8215, 0.0, 2.082878], [0.0, 2.8215, 2.082878], [2.8215, 0.0, 6.248635], [0.0, 2.8215, 6.248635]]}, "structure_after_relaxing_A": {"symbols": ["O", "O", "O", "O", "O", "O", "O", "O", "O", "O", "O", "O", "Hf", "Hf", "Hf", "Hf", "Sr", "Pb", "Sr", "Pb"], "cell": [[5.643, 0.0, 0.0], [0.0, 5.643, 0.0], [0.0, -0.034654, 8.41367]], "positions": [[1.098624, 1.689045, 8.322818], [3.892797, 1.072461, 0.077017], [1.750203, 4.535886, 8.336653], [4.544376, 3.919302, 0.090852], [0.131421, -0.008663, 2.103418], [2.659625, 2.812837, 2.103418], [1.750203, 1.055134, 4.283852], [4.544376, 1.706372, 4.115983], [1.098624, 3.901975, 4.297687], [3.892797, 4.553213, 4.129818], [5.511579, -0.02599, 6.310253], [2.983375, 2.79551, 6.310253], [-0.0, 0.0, -0.0], [2.8215, 2.8215, -0.0], [-0.0, -0.017327, 4.206835], [2.8215, 2.804173, 4.206835], [2.80813, -0.008663, 2.103418], [0.065913, 2.812837, 2.103418], [2.83487, -0.02599, 6.310253], [-0.065913, 2.79551, 6.310253]]}}], "superlattice": {"thicknesses_A": {"KNbO₃": 22.0, "Sr₀.₅Pb₀.₅HfO₃": 27.3}, "atoms_held": [1, 3, 6, 8, 11, 14, 17, 20, 23, 26, 29, 31, 34, 36, 39, 42, 45, 48, 51, 53, 56, 59, 63, 66, 70, 73, 76, 79, 82, 85, 89, 92, 95, 98, 102, 105, 108, 111, 115, 118], "structure_before_relaxing_A": {"symbols": ["O", "O", "O", "O", "O", "O", "O", "O", "O", "O", "O", "O", "O", "O", "O", "O", "O", "O", "O", "O", "O", "O", "O", "O", "O", "O", "O", "O", "O", "O", "O", "O", "O", "Nb", "Nb", "Nb", "Nb", "Nb", "Nb", "Nb", "Nb", "Nb", "Nb", "Nb", "K", "K", "K", "K", "K", "K", "K", "K", "K", "K", "K", "O", "O", "O", "O", "O", "O", "O", "O", "O", "O", "O", "O", "O", "O", "O", "O", "O", "O", "O", "O", "O", "O", "O", "O", "O", "O", "O", "O", "O", "O", "O", "O", "O", "O", "O", "O", "O", "O", "O", "Hf", "Hf", "Hf", "Hf", "Hf", "Hf", "Hf", "Hf", "Hf", "Hf", "Hf", "Hf", "Hf", "Sr", "Sr", "Sr", "Pb", "Pb", "Pb", "Sr", "Sr", "Sr", "Sr", "Pb", "Pb", "Pb"], "cell": [[5.643, 0.0, 0.0], [0.0, 5.643, 0.0], [0.0, -0.112625, 49.3364]], "positions": [[1.410723, 1.298153, 49.336335], [1.410723, 1.410778, 7.997016], [1.410723, 1.410778, 15.994097], [4.232223, 1.410722, 7.997146], [4.232223, 1.410722, 15.994227], [1.410777, 4.119652, 49.336335], [1.410777, 4.232278, 7.997016], [1.410777, 4.232278, 15.994097], [4.232277, 4.232222, 7.997146], [4.232277, 4.232222, 15.994227], [0.000109, 3e-06, 1.99927], [0.000109, 3e-06, 9.996351], [0.000109, 3e-06, 17.993432], [2.821391, 2.821503, 1.99927], [2.821391, 2.821503, 9.996351], [2.821391, 2.821503, 17.993432], [1.410723, 1.410778, 3.998606], [1.410723, 1.410778, 11.995687], [1.410723, 1.410778, 19.992768], [4.232223, 1.410722, 3.998476], [4.232223, 1.410722, 11.995557], [4.232223, 1.410722, 19.992638], [1.410777, 4.232278, 3.998606], [1.410777, 4.232278, 11.995687], [1.410777, 4.232278, 19.992768], [4.232277, 4.232222, 3.998476], [4.232277, 4.232222, 11.995557], [4.232277, 4.232222, 19.992638], [5.642891, -3e-06, 5.997811], [5.642891, -3e-06, 13.994892], [2.821609, 2.821497, 5.997811], [2.821609, 2.821497, 13.994892], [2.821609, 2.821497, 21.991973], [-0.0, -0.0, -0.0], [-0.0, -0.0, 7.997081], [-0.0, -0.0, 15.994162], [2.8215, 2.8215, 7.997081], [2.8215, 2.8215, 15.994162], [-0.0, -0.0, 3.998541], [-0.0, -0.0, 11.995622], [-0.0, -0.0, 19.992703], [2.8215, 2.8215, 3.998541], [2.8215, 2.8215, 11.995622], [2.8215, 2.8215, 19.992703], [2.821574, 6e-06, 1.99927], [2.821574, 6e-06, 9.996351], [2.821574, 6e-06, 17.993432], [5.642926, 2.821506, 1.99927], [5.642926, 2.821506, 9.996351], [5.642926, 2.821506, 17.993432], [2.821426, -6e-06, 5.997811], [2.821426, -6e-06, 13.994892], [7.4e-05, 2.821494, 5.997811], [7.4e-05, 2.821494, 13.994892], [7.4e-05, 2.821494, 21.991973], [1.098624, 1.715035, 24.004538], [1.098624, 1.680381, 32.418208], [1.098624, 1.645727, 40.831878], [3.892797, 1.063797, 24.172407], [3.892797, 1.029143, 32.586077], [3.892797, 0.994489, 40.999747], [3.892797, 1.072461, 0.077017], [1.750203, 4.561876, 24.018373], [1.750203, 4.527222, 32.432043], [1.750203, 4.492568, 40.845713], [4.544376, 3.910638, 24.186242], [4.544376, 3.875984, 32.599912], [4.544376, 3.84133, 41.013582], [4.544376, 3.919302, 0.090852], [0.131421, -0.017327, 26.198808], [0.131421, -0.051981, 34.612478], [0.131421, -0.086635, 43.026148], [2.659625, 2.804173, 26.198808], [2.659625, 2.769519, 34.612478], [2.659625, 2.734865, 43.026148], [1.750203, 1.04647, 28.379242], [1.750203, 1.011816, 36.792912], [1.750203, 0.977162, 45.206582], [4.544376, 1.697708, 28.211373], [4.544376, 1.663054, 36.625043], [4.544376, 1.6284, 45.038713], [1.098624, 3.893311, 28.393077], [1.098624, 3.858657, 36.806747], [1.098624, 3.824003, 45.220417], [3.892797, 4.544549, 28.225208], [3.892797, 4.509895, 36.638878], [3.892797, 4.475241, 45.052548], [5.511579, 0.0, 21.991973], [5.511579, -0.034654, 30.405643], [5.511579, -0.069308, 38.819313], [5.511579, -0.103962, 47.232983], [2.983375, 2.786846, 30.405643], [2.983375, 2.752192, 38.819313], [2.983375, 2.717538, 47.232983], [-0.0, -0.008664, 24.09539], [-0.0, -0.043318, 32.50906], [-0.0, -0.077972, 40.92273], [2.8215, 2.812836, 24.09539], [2.8215, 2.778182, 32.50906], [2.8215, 2.743528, 40.92273], [2.8215, 2.8215, -0.0], [-0.0, -0.025991, 28.302225], [-0.0, -0.060645, 36.715895], [-0.0, -0.095299, 45.129565], [2.8215, 2.795509, 28.302225], [2.8215, 2.760855, 36.715895], [2.8215, 2.726201, 45.129565], [2.80813, -0.017327, 26.198808], [2.80813, -0.051981, 34.612478], [2.80813, -0.086635, 43.026148], [0.065913, 2.804173, 26.198808], [0.065913, 2.769519, 34.612478], [0.065913, 2.734865, 43.026148], [2.83487, 0.0, 21.991973], [2.83487, -0.034654, 30.405643], [2.83487, -0.069308, 38.819313], [2.83487, -0.103962, 47.232983], [5.577087, 2.786846, 30.405643], [5.577087, 2.752192, 38.819313], [5.577087, 2.717538, 47.232983]]}, "structure_after_relaxing_A": {"symbols": ["O", "O", "O", "O", "O", "O", "O", "O", "O", "O", "O", "O", "O", "O", "O", "O", "O", "O", "O", "O", "O", "O", "O", "O", "O", "O", "O", "O", "O", "O", "O", "O", "O", "Nb", "Nb", "Nb", "Nb", "Nb", "Nb", "Nb", "Nb", "Nb", "Nb", "Nb", "K", "K", "K", "K", "K", "K", "K", "K", "K", "K", "K", "O", "O", "O", "O", "O", "O", "O", "O", "O", "O", "O", "O", "O", "O", "O", "O", "O", "O", "O", "O", "O", "O", "O", "O", "O", "O", "O", "O", "O", "O", "O", "O", "O", "O", "O", "O", "O", "O", "O", "Hf", "Hf", "Hf", "Hf", "Hf", "Hf", "Hf", "Hf", "Hf", "Hf", "Hf", "Hf", "Hf", "Sr", "Sr", "Sr", "Pb", "Pb", "Pb", "Sr", "Sr", "Sr", "Sr", "Pb", "Pb", "Pb"], "cell": [[5.643, 0.0, 0.0], [0.0, 5.643, 0.0], [0.0, -0.112625, 49.3364]], "positions": [[1.292147, 1.35538, 49.128177], [1.410723, 1.410778, 7.997016], [1.449351, 1.407512, 15.998022], [4.232223, 1.410722, 7.997146], [4.27187, 1.411438, 16.002374], [1.51847, 4.284693, 49.174726], [1.410777, 4.232278, 7.997016], [1.449795, 4.233892, 15.992866], [4.232277, 4.232222, 7.997146], [4.272899, 4.22714, 15.998242], [0.022052, 0.02314, 1.963208], [0.000109, 3e-06, 9.996351], [0.011469, -0.012352, 17.997728], [2.783725, 2.807342, 2.041604], [2.821391, 2.821503, 9.996351], [2.819158, 2.824374, 17.995832], [1.378799, 1.404234, 4.014998], [1.410723, 1.410778, 11.995687], [1.423551, 1.372119, 20.030457], [4.210904, 1.408337, 3.998778], [4.232223, 1.410722, 11.995557], [4.207609, 1.400141, 19.98573], [1.373253, 4.234763, 4.001643], [1.410777, 4.232278, 11.995687], [1.387593, 4.222999, 20.040561], [4.205733, 4.240334, 3.987707], [4.232277, 4.232222, 11.995557], [4.164239, 4.273248, 20.02495], [5.631242, -0.00228, 5.995906], [5.642891, -3e-06, 13.994892], [2.811579, 2.824195, 6.009967], [2.821609, 2.821497, 13.994892], [2.841797, 2.772014, 21.956549], [-0.001072, 0.003967, 0.001859], [0.0, 0.0, 7.997081], [-0.10666, -0.002307, 15.996011], [2.8215, 2.8215, 7.997081], [2.713592, 2.820699, 15.995229], [0.120588, 0.002228, 4.019316], [0.0, 0.0, 11.995622], [0.095085, -5.9e-05, 20.010492], [2.944872, 2.821682, 3.980098], [2.8215, 2.8215, 11.995622], [2.919543, 2.821139, 20.008581], [2.857203, -0.00482, 1.99875], [2.821574, 6e-06, 9.996351], [2.818809, -0.000813, 17.978903], [5.67626, 2.823323, 1.99396], [5.642926, 2.821506, 9.996351], [5.6429, 2.81913, 17.995327], [2.850379, 0.000311, 6.009204], [2.821426, -6e-06, 13.994892], [0.02692, 2.822442, 6.009862], [7.4e-05, 2.821494, 13.994892], [0.037813, 2.829627, 22.038151], [1.144791, 1.675927, 24.15902], [1.098624, 1.680381, 32.418208], [1.096344, 1.646019, 40.824651], [3.923479, 1.086204, 24.11339], [3.892797, 1.029143, 32.586077], [3.888487, 0.991371, 40.984999], [4.138911, 1.242169, -0.132864], [1.747063, 4.552886, 23.964959], [1.750203, 4.527222, 32.432043], [1.745749, 4.490169, 40.859096], [4.503787, 3.960177, 24.179094], [4.544376, 3.875984, 32.599912], [4.539965, 3.844362, 41.022174], [4.395379, 4.141285, -0.057634], [0.107618, -0.107672, 26.199027], [0.131421, -0.051981, 34.612478], [0.118812, -0.033617, 43.027595], [2.704399, 2.868307, 26.198819], [2.659625, 2.769519, 34.612478], [2.671882, 2.70372, 43.020863], [1.748571, 1.053361, 28.335969], [1.750203, 1.011816, 36.792912], [1.761401, 0.967079, 45.213646], [4.541314, 1.697285, 28.193245], [4.544376, 1.663054, 36.625043], [4.558624, 1.642208, 45.098052], [1.101515, 3.899397, 28.42027], [1.098624, 3.858657, 36.806747], [1.07728, 3.804447, 45.174943], [3.8871, 4.556836, 28.257027], [3.892797, 4.509895, 36.638878], [3.890226, 4.481616, 45.034307], [5.577591, 0.010593, 21.955087], [5.524171, 0.001909, 30.405611], [5.511579, -0.069308, 38.819313], [5.554932, -0.185995, 47.228676], [2.978273, 2.76265, 30.405677], [2.983375, 2.752192, 38.819313], [2.943781, 2.784995, 47.202663], [0.02108, -0.007002, 24.118865], [0.0, -0.043318, 32.50906], [-0.003294, -0.078001, 40.920729], [2.828714, 2.818916, 24.117167], [2.8215, 2.778182, 32.50906], [2.820893, 2.740964, 40.918628], [2.822402, 2.826148, -0.036277], [-0.001043, -0.023153, 28.305378], [0.0, -0.060645, 36.715895], [0.001996, -0.09168, 45.13351], [2.822722, 2.804678, 28.301801], [2.8215, 2.760855, 36.715895], [2.820379, 2.727724, 45.12238], [2.821491, -0.009835, 26.181477], [2.80813, -0.051981, 34.612478], [2.80436, -0.086331, 43.016825], [0.052222, 2.851859, 26.172497], [0.065913, 2.769519, 34.612478], [0.060543, 2.706288, 43.020655], [2.891628, 0.010937, 22.033225], [2.826384, -0.025258, 30.398019], [2.83487, -0.069308, 38.819313], [2.829923, -0.113317, 47.257496], [5.57702, 2.76845, 30.400266], [5.577087, 2.752192, 38.819313], [5.591362, 2.77333, 47.191734]]}}, "run_times": ["r²SCAN relaxation of a strained layer in the DFT code, 4 runs (20 atoms): 28 to 46 s each on 16 vCPUs (AMD EPYC, Intel Xeon).", "r²SCAN bands and permittivity of a strained layer in the DFT code, 2 runs (20 atoms): 53 to 212 s each on 16 vCPUs (Intel Xeon).", "r²SCAN, HSE06, dielectric-dependent hybrid and spin–orbit levels of a strained layer in the DFT code, 2 runs (20 atoms): 128 to 160 s each on 16 vCPUs (AMD EPYC, Intel Xeon).", "r²SCAN relaxation of the superlattice (120 atoms): 533 s on 16 vCPUs (Intel Xeon)."]}